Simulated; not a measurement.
{"formula": "La2NiScO6", "space_group": "P2_1/c", "property": "surface energy and band edges", "of": {"face": "(0 0 1)", "terminations": ["La2O2, with 2 O at 1.69 Å beneath it as cut", "2 O, with NiSc at 0.36 Å beneath it as cut"]}, "method": {"name": "r²SCAN+U (U = 2.4 eV on Ni) on a slab", "program": "dft"}, "notes": ["The cut breaks 19.8 La–O (2.46 to 2.98 Å), 3.3 Ni–O (2.13 Å) and 3.3 Sc–O (2.06 Å) bonds per nm², for the two new faces together.", "The slab's two sides differ, so its energy and stress are their means, and any pair of numbers is in the order of the terminations.", "With a U, the d or f electrons at a face may have several states, and no other was sought.", "The slab is bare and stoichiometric. A learned potential (PET-OMat) chose its cut.", "The remaining notes are on the crystal's structure and ground state.", "In our tests on oxides, the gap in r²SCAN with a U missed measured ones by 0.5 eV on average, and was about as often too wide as too narrow.", "r²SCAN+U can choose the wrong magnetic order, or give one to a crystal that really has none."], "caution": "Some of these results are doubtful; see the notes after them.", "structure": {"cell": {"a": 5.514, "b": 5.485, "c": 9.755, "beta": 123.05}, "sites": [["La", "4e", 0.2382, 0.0279, 0.7465], ["Ni", "2a", 0, 0, 0], ["Sc", "2d", 0.5, 0, 0.5], ["O", "4e", 0.1654, 0.2297, 0.4575], ["O", "4e", 0.2211, 0.7109, 0.4549], ["O", "4e", 0.3354, 0.0136, 0.2533]], "relaxed_in": "r²SCAN+U (U = 2.4 eV on Ni)", "starting_structure": "a calculated one from the Alexandria database", "slab": {"atoms": 80, "thickness_A": 32.7, "surface_cell": {"a": 5.51, "b": 5.48, "gamma": 90.0}}}, "values": {"mean_surface_energy_J_per_m2": null, "ionisation_energy_eV": null, "electron_affinity_eV": null}, "ground_state": {"method": "r²SCAN+U", "program": "dft", "energy_above_hull_meV_per_atom": 39, "magnetic_order": "antiferromagnetic"}, "notes_on_the_results": {"notes": ["Those differ slightly, which adds to the error of any difference between the runs, and can by itself fail a check.", "As cut, the slab has an electric field inside, from a polar cut or from charge that passes between its sides, and it wasn't relaxed. Another termination of this face needn't have one. Such a field tilts a slab's levels, and makes its energy depend on its thickness. So its figures are unreliable, and none is given as a value."], "on_the_method": {"known_error": "None applies, since it gives no value."}}, "run_times": {"this_property": ["The learned potential PET-OMat, first guess at the structure, which DFT may not use (40 atoms): 11 s on 4 vCPUs (AMD EPYC).", "The learned potential PET-OMat, screening and relaxations of candidate slabs, 5 runs: from 96 s (at most 96 atoms, 1 face) to 9.9 min (at most 200 atoms, 11 faces) on 16 vCPUs (AMD EPYC), summing to 20 min.", "r²SCAN+U relaxation in a fixed cell, 8 runs (spin-polarised): from 3.4 min (80 atoms, 8 k-points, cell with vacuum, 7 steps) to 23 min (160 atoms, 3 k-points, cell with vacuum, 8 steps) on 16 vCPUs, summing to 80 min.", "r²SCAN+U relaxation in a fixed cell (240 atoms, 3 k-points, spin-polarised, cell with vacuum, 6 steps): 11 min on 32 vCPUs (Intel Xeon).", "r²SCAN+U single point, 12 runs (spin-polarised): from 65 s (80 atoms, 3 k-points, cell with vacuum) to 12 min (160 atoms, 8 k-points, cell with vacuum) on 16 vCPUs, summing to 49 min.", "r²SCAN+U single point, 2 runs (spin-polarised, cell with vacuum): 23 min (80 atoms, 100 k-points) and 33 min (240 atoms, 8 k-points) on 32 vCPUs (Intel Xeon).", "r²SCAN+U single point with band energies (240 atoms, 8 k-points, bands at 11 k-points, spin-polarised, cell with vacuum): 28 min on 32 vCPUs (Intel Xeon).", "r²SCAN+U single point with band energies, 4 runs (spin-polarised): from 36 s (40 atoms, 18 k-points, bands at 1 k-point) to 16 min (120 atoms, 12 k-points, bands at 22 k-points, cell with vacuum) on 16 vCPUs (Intel Xeon), summing to 33 min.", "r²SCAN+U single point (80 atoms, 36 k-points, spin-polarised, cell with vacuum): 2.3 h on 32 vCPUs (Intel Xeon).", "HSE06 single point with band energies (40 atoms, 18 k-points, bands at 5 k-points, spin-polarised): 1.9 min on 32 vCPUs (Intel Xeon).", "HSE06 single point, 2 runs (80 atoms, 3 k-points, spin-polarised, cell with vacuum): 2.5 to 3.2 h each on 32 vCPUs (Intel Xeon).", "Together these used 355 vCPU-hours.", "These runs were for 4 cuts of its faces together."]}}